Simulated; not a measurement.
{"series": "Responses to fields and strains: ZrO2 with 1 Al on cation sites, 1 X on cation sites and 1 anion vacancy, in a cell of 32 formula units, stress-free", "what_changes": "the element X", "about": "These values are gathered from the members' own records, and the series may have further members that aren't given here. A pair of members is compared in the methods that have both. The methods disagree on it if two put it in opposite orders, each by more than any stated margin, and it's otherwise too close to tell if one is within that margin. Signs are counted likewise. A percentage is null where the mean size is within the margin. Agreement between methods doesn't show that they're right.", "quantities": [{"quantity": "the polar phase's mean static permittivity", "methods_and_checks": ["DFT, for one domain at 0 K, from structures that the learned potential PET-MAD proposed. Each functional has its own relaxations. Against measurements, the static permittivity of stress-free cells in r²SCAN+rVV10 had errors of −31 to +145% (8 values) in HfO2 and its alloys and −11 to +27% (6 values) in ZrO2 and its alloys."], "members": [{"member": "Y", "r²SCAN+rVV10": 25.3, "r²SCAN": 26.1, "PBEsol": 26.6, "LDA": 25.0, "HSE06": 25.2}, {"member": "Gd", "r²SCAN+rVV10": 25.5, "r²SCAN": 26.3, "PBEsol": 26.8, "LDA": 25.1, "HSE06": 25.4}, {"member": "Ga", "r²SCAN+rVV10": 28.6, "r²SCAN": 29.0, "PBEsol": 30.0, "LDA": 28.8, "HSE06": 27.4}, {"member": "Sc", "r²SCAN+rVV10": 26.2, "r²SCAN": 26.5, "PBEsol": 27.3, "LDA": 25.5, "HSE06": 25.3}], "agreement": {"margin": 0.3, "all methods": {"on_each_member's_sign": {"agree": 4, "disagree": 0}, "on_each_pair's_order": {"agree": 3, "disagree": 0, "too_close_to_tell": 3}}, "r²SCAN against r²SCAN+rVV10": {"on_each_member's_sign": {"agree": 4, "disagree": 0}, "on_each_pair's_order": {"agree": 4, "disagree": 0, "too_close_to_tell": 2}, "mean_difference": 0.575, "mean_absolute_difference_as_percent_of_the_mean_size": 2.2, "mean_absolute_difference_in_changes_between_members_as_percent_of_their_mean_size": 17.9}, "PBEsol against r²SCAN+rVV10": {"on_each_member's_sign": {"agree": 4, "disagree": 0}, "on_each_pair's_order": {"agree": 5, "disagree": 0, "too_close_to_tell": 1}, "mean_difference": 1.28, "mean_absolute_difference_as_percent_of_the_mean_size": 4.8, "mean_absolute_difference_in_changes_between_members_as_percent_of_their_mean_size": 8.5}, "LDA against r²SCAN+rVV10": {"on_each_member's_sign": {"agree": 4, "disagree": 0}, "on_each_pair's_order": {"agree": 5, "disagree": 0, "too_close_to_tell": 1}, "mean_difference": -0.3, "mean_absolute_difference_as_percent_of_the_mean_size": 1.5, "mean_absolute_difference_in_changes_between_members_as_percent_of_their_mean_size": 26.4}, "HSE06 against r²SCAN+rVV10": {"on_each_member's_sign": {"agree": 4, "disagree": 0}, "on_each_pair's_order": {"agree": 3, "disagree": 0, "too_close_to_tell": 3}, "mean_difference": -0.575, "mean_absolute_difference_as_percent_of_the_mean_size": 2.2, "mean_absolute_difference_in_changes_between_members_as_percent_of_their_mean_size": 38.7}}}, {"quantity": "the polar phase's e33, in C/m²", "methods_and_checks": ["DFT, for one domain at 0 K, from structures that the learned potential PET-MAD proposed. Each functional has its own relaxations. Signs are for an axis along the polarisation, as counted from the fluorite structure. This quantity wasn't checked against measurements in HfO2 or ZrO2."], "members": [{"member": "Y", "r²SCAN+rVV10": -1.63, "r²SCAN": -1.46, "PBEsol": -1.55, "LDA": -1.79, "HSE06": -1.39}, {"member": "Gd", "r²SCAN+rVV10": -1.68, "r²SCAN": -1.5, "PBEsol": -1.59, "LDA": -1.84, "HSE06": -1.43}, {"member": "Ga", "r²SCAN+rVV10": -1.51, "r²SCAN": -1.18, "PBEsol": -1.58, "LDA": -1.79, "HSE06": -1.07}, {"member": "Sc", "r²SCAN+rVV10": -1.66, "r²SCAN": -1.32, "PBEsol": -1.52, "LDA": -1.49, "HSE06": -1.19}], "agreement": {"margin": 0.015, "all methods": {"on_each_member's_sign": {"agree": 4, "disagree": 0}, "on_each_pair's_order": {"agree": 2, "disagree": 3, "too_close_to_tell": 1}}, "r²SCAN against r²SCAN+rVV10": {"on_each_member's_sign": {"agree": 4, "disagree": 0}, "on_each_pair's_order": {"agree": 5, "disagree": 1}, "mean_difference": 0.255, "mean_absolute_difference_as_percent_of_the_mean_size": 15.7, "mean_absolute_difference_in_changes_between_members_as_percent_of_their_mean_size": 122.2}, "PBEsol against r²SCAN+rVV10": {"on_each_member's_sign": {"agree": 4, "disagree": 0}, "on_each_pair's_order": {"agree": 2, "disagree": 3, "too_close_to_tell": 1}, "mean_difference": 0.06, "mean_absolute_difference_as_percent_of_the_mean_size": 5.9, "mean_absolute_difference_in_changes_between_members_as_percent_of_their_mean_size": 118.5}, "LDA against r²SCAN+rVV10": {"on_each_member's_sign": {"agree": 4, "disagree": 0}, "on_each_pair's_order": {"agree": 3, "disagree": 2, "too_close_to_tell": 1}, "mean_difference": -0.108, "mean_absolute_difference_as_percent_of_the_mean_size": 11.9, "mean_absolute_difference_in_changes_between_members_as_percent_of_their_mean_size": 250.0}, "HSE06 against r²SCAN+rVV10": {"on_each_member's_sign": {"agree": 4, "disagree": 0}, "on_each_pair's_order": {"agree": 5, "disagree": 1}, "mean_difference": 0.35, "mean_absolute_difference_as_percent_of_the_mean_size": 21.6, "mean_absolute_difference_in_changes_between_members_as_percent_of_their_mean_size": 163.0}}}, {"quantity": "the polar phase's d33 with its plane clamped, in pm/V", "methods_and_checks": ["DFT, for one domain at 0 K, from structures that the learned potential PET-MAD proposed. Each functional has its own relaxations. Signs are for an axis along the polarisation, as counted from the fluorite structure. This quantity wasn't checked against measurements in HfO2 or ZrO2."], "members": [{"member": "Y", "r²SCAN+rVV10": -4.4, "r²SCAN": -3.93, "PBEsol": -4.32, "LDA": -4.81, "HSE06": -3.63}, {"member": "Gd", "r²SCAN+rVV10": -4.56, "r²SCAN": -4.07, "PBEsol": -4.47, "LDA": -4.97, "HSE06": -3.75}, {"member": "Ga", "r²SCAN+rVV10": -4.47, "r²SCAN": -3.27, "PBEsol": -5.41, "LDA": -5.89, "HSE06": -2.85}, {"member": "Sc", "r²SCAN+rVV10": -4.9, "r²SCAN": -3.6, "PBEsol": -4.54, "LDA": -3.92, "HSE06": -3.08}], "agreement": {"margin": 0.05, "all methods": {"on_each_member's_sign": {"agree": 4, "disagree": 0}, "on_each_pair's_order": {"agree": 1, "disagree": 5}}, "r²SCAN against r²SCAN+rVV10": {"on_each_member's_sign": {"agree": 4, "disagree": 0}, "on_each_pair's_order": {"agree": 3, "disagree": 3}, "mean_difference": 0.865, "mean_absolute_difference_as_percent_of_the_mean_size": 18.9, "mean_absolute_difference_in_changes_between_members_as_percent_of_their_mean_size": 201.3}, "PBEsol against r²SCAN+rVV10": {"on_each_member's_sign": {"agree": 4, "disagree": 0}, "on_each_pair's_order": {"agree": 4, "disagree": 2}, "mean_difference": -0.103, "mean_absolute_difference_as_percent_of_the_mean_size": 8.0, "mean_absolute_difference_in_changes_between_members_as_percent_of_their_mean_size": 245.9}, "LDA against r²SCAN+rVV10": {"on_each_member's_sign": {"agree": 4, "disagree": 0}, "on_each_pair's_order": {"agree": 2, "disagree": 4}, "mean_difference": -0.315, "mean_absolute_difference_as_percent_of_the_mean_size": 17.6, "mean_absolute_difference_in_changes_between_members_as_percent_of_their_mean_size": 452.8}, "HSE06 against r²SCAN+rVV10": {"on_each_member's_sign": {"agree": 4, "disagree": 0}, "on_each_pair's_order": {"agree": 3, "disagree": 3}, "mean_difference": 1.25, "mean_absolute_difference_as_percent_of_the_mean_size": 27.4, "mean_absolute_difference_in_changes_between_members_as_percent_of_their_mean_size": 249.1}}}, {"quantity": "the tetragonal phase's mean static permittivity", "methods_and_checks": ["DFT, for one domain at 0 K, from structures that the learned potential PET-MAD proposed. Each functional has its own relaxations. Against measurements, the static permittivity of stress-free cells in r²SCAN+rVV10 had errors of −31 to +145% (8 values) in HfO2 and its alloys and −11 to +27% (6 values) in ZrO2 and its alloys."], "members": [{"member": "Y", "r²SCAN+rVV10": 41.2, "r²SCAN": 47.9, "PBEsol": 44.0, "LDA": 36.6, "HSE06": 45.5}, {"member": "Gd", "r²SCAN+rVV10": 41.9, "r²SCAN": 49.3, "PBEsol": 44.8, "LDA": 36.4, "HSE06": 47.2}, {"member": "Ga", "r²SCAN+rVV10": 41.6, "r²SCAN": 47.3, "PBEsol": 44.4, "LDA": 36.4, "HSE06": 45.5}, {"member": "Sc", "r²SCAN+rVV10": 44.0, "r²SCAN": 54.4, "PBEsol": 47.5, "LDA": 36.3, "HSE06": 52.7}], "agreement": {"margin": 0.4, "all methods": {"on_each_member's_sign": {"agree": 4, "disagree": 0}, "on_each_pair's_order": {"agree": 0, "disagree": 0, "too_close_to_tell": 6}}, "r²SCAN against r²SCAN+rVV10": {"on_each_member's_sign": {"agree": 4, "disagree": 0}, "on_each_pair's_order": {"agree": 4, "disagree": 0, "too_close_to_tell": 2}, "mean_difference": 7.55, "mean_absolute_difference_as_percent_of_the_mean_size": 17.9, "mean_absolute_difference_in_changes_between_members_as_percent_of_their_mean_size": 170.1}, "PBEsol against r²SCAN+rVV10": {"on_each_member's_sign": {"agree": 4, "disagree": 0}, "on_each_pair's_order": {"agree": 4, "disagree": 0, "too_close_to_tell": 2}, "mean_difference": 3.0, "mean_absolute_difference_as_percent_of_the_mean_size": 7.1, "mean_absolute_difference_in_changes_between_members_as_percent_of_their_mean_size": 25.3}, "LDA against r²SCAN+rVV10": {"on_each_member's_sign": {"agree": 4, "disagree": 0}, "on_each_pair's_order": {"agree": 0, "disagree": 0, "too_close_to_tell": 6}, "mean_difference": -5.75, "mean_absolute_difference_as_percent_of_the_mean_size": 13.6, "mean_absolute_difference_in_changes_between_members_as_percent_of_their_mean_size": 110.3}, "HSE06 against r²SCAN+rVV10": {"on_each_member's_sign": {"agree": 4, "disagree": 0}, "on_each_pair's_order": {"agree": 4, "disagree": 0, "too_close_to_tell": 2}, "mean_difference": 5.55, "mean_absolute_difference_as_percent_of_the_mean_size": 13.2, "mean_absolute_difference_in_changes_between_members_as_percent_of_their_mean_size": 177.0}}}, {"quantity": "the monoclinic phase's mean static permittivity", "methods_and_checks": ["DFT, for one domain at 0 K, from structures that the learned potential PET-MAD proposed. Each functional has its own relaxations. Against measurements, the static permittivity of stress-free cells in r²SCAN+rVV10 had errors of −31 to +145% (8 values) in HfO2 and its alloys and −11 to +27% (6 values) in ZrO2 and its alloys."], "members": [{"member": "Y", "r²SCAN+rVV10": 19.6, "r²SCAN": 20.0, "PBEsol": 20.7, "LDA": 19.4, "HSE06": 19.3}, {"member": "Gd", "r²SCAN+rVV10": 19.7, "r²SCAN": 20.1, "PBEsol": 20.8, "LDA": 19.5, "HSE06": 19.4}, {"member": "Ga", "r²SCAN+rVV10": 19.3, "r²SCAN": 19.6, "PBEsol": 20.1, "LDA": 19.2, "HSE06": 18.8}, {"member": "Sc", "r²SCAN+rVV10": 19.5, "r²SCAN": 19.9, "PBEsol": 20.6, "LDA": 19.4, "HSE06": 19.2}], "agreement": {"margin": 0.2, "all methods": {"on_each_member's_sign": {"agree": 4, "disagree": 0}, "on_each_pair's_order": {"agree": 1, "disagree": 0, "too_close_to_tell": 5}}, "r²SCAN against r²SCAN+rVV10": {"on_each_member's_sign": {"agree": 4, "disagree": 0}, "on_each_pair's_order": {"agree": 2, "disagree": 0, "too_close_to_tell": 4}, "mean_difference": 0.375, "mean_absolute_difference_as_percent_of_the_mean_size": 1.9, "mean_absolute_difference_in_changes_between_members_as_percent_of_their_mean_size": 23.1}, "PBEsol against r²SCAN+rVV10": {"on_each_member's_sign": {"agree": 4, "disagree": 0}, "on_each_pair's_order": {"agree": 2, "disagree": 0, "too_close_to_tell": 4}, "mean_difference": 1.03, "mean_absolute_difference_as_percent_of_the_mean_size": 5.2, "mean_absolute_difference_in_changes_between_members_as_percent_of_their_mean_size": 69.2}, "LDA against r²SCAN+rVV10": {"on_each_member's_sign": {"agree": 4, "disagree": 0}, "on_each_pair's_order": {"agree": 1, "disagree": 0, "too_close_to_tell": 5}, "mean_difference": -0.15, "mean_absolute_difference_as_percent_of_the_mean_size": 0.8, "mean_absolute_difference_in_changes_between_members_as_percent_of_their_mean_size": 30.8}, "HSE06 against r²SCAN+rVV10": {"on_each_member's_sign": {"agree": 4, "disagree": 0}, "on_each_pair's_order": {"agree": 2, "disagree": 0, "too_close_to_tell": 4}, "mean_difference": -0.35, "mean_absolute_difference_as_percent_of_the_mean_size": 1.8, "mean_absolute_difference_in_changes_between_members_as_percent_of_their_mean_size": 46.2}}}]}